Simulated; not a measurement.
{"title": "First ligand exchange, on hydroxylated β-Ga₂O₃(010), with 5.8 terminal OH and 5.8 bridging OH per nm²: SnI₄ binds at O–H and loses I as HI", "sort": "first ligand exchange", "process": "Steps of this sort occur in a precursor's half-cycle of atomic layer deposition. These molecules and this surface are one of many combinations that were calculated for comparison, and need not be a working process.", "equation": "O–H* + SnI₄ → O–SnI₃* + HI", "notation": "A star marks what is bound to the surface.", "surface": "hydroxylated β-Ga₂O₃(010), with 5.8 terminal OH and 5.8 bridging OH per nm²", "molecules": ["SnI₄, tin tetraiodide", "HI, hydrogen iodide"], "series": [{"series": "on several surfaces: SnI₄ binds at X–H and loses I as HI", "what_changes": "the surface", "here": "hydroxylated β-Ga₂O₃(010), with 5.8 terminal OH and 5.8 bridging OH per nm²"}, {"series": "on hydroxylated β-Ga₂O₃(010), with 5.8 terminal OH and 5.8 bridging OH per nm²: SnL₄ binds at O–H and loses L as HL", "what_changes": "the ligand L", "here": "I"}], "method": {"slab": "The slab was cut from the bulk crystal, with 6 planes, of which the lowest 2 are held. Water was split on it, at places that were sought with the learned potential PET-MAD and ranked in r²SCAN+rVV10. Its back has the same ending, which is held too. The cell has r²SCAN+rVV10's own lattice constants. For this record DFT relaxed all but the 64 held atoms of the slab's 168 (Ga₄₈H₃₂O₈₈), in a periodic cell of 11.59 by 12.21 Å at 104° (1.37 nm²) that is 30 Å high.", "dft": "Plane-wave PAW DFT in our DFT code, with a cutoff of 540 eV (around which the plane waves fade out), the Γ point alone, Gaussian smearing of 0.01 eV and a dipole correction. Each gas is one molecule in a box, at the same cutoff. Structures were converged on r²SCAN+rVV10's own forces, to 0.03 eV/Å unless a doubt says otherwise, by our optimiser, in which a learned potential only chooses the next point. Each energy is then a single point with a search for lower electronic states, magnetic ones included. The values in HSE06-D3(BJ), rev-vdW-DF2, RPBE and ωB97M-V are such single points on r²SCAN+rVV10's structures, and not those methods' own minima or saddles. RPBE has no dispersion term, so can put a state that dispersion binds, as it does a large adsorbed molecule, far too high.", "search": "Paths were searched with the potential PET-MAD (PET-MAD-S 1.6, learned from r²SCAN without spin), with D3(BJ) added. From 32 choices of reacting atoms it relaxed 224 poses with the bonds half made, tried to climb from 32 of them to saddles, and drove the bonds from 20 other starts, and found 8 paths, repeats included. The choices were of these sorts: at an OH bonded to one Ga, with that group's own hydrogen; at an OH bonded to one Ga, with the proton of a neighbour, an OH bonded to one Ga; at an OH bonded to one Ga, with the proton of a neighbour, an OH bonded to two Ga; at an OH bonded to two Ga, with that group's own hydrogen, from a start that also touches an OH bonded to one Ga; at an OH bonded to one Ga, with that group's own hydrogen, from a start that also touches an OH bonded to two Ga. A second learned potential made 171 further searches for saddles and relaxed 200 poses of the adsorbed gas. 3 of the lowest paths were then tried in DFT. The record gives one that runs downhill from the gas if there is one, and otherwise the lowest, preferring those without side reactions. Each saddle has a negative curvature in DFT, and was followed down on both sides. A lower path, or another reaction altogether, may exist. Any barrier between the gas and the path's start wasn't searched for in DFT.", "zero_point_terms": "They are harmonic, from the vibrations of 8 atoms at and around the reacting bonds, with all the others held. Each is for r²SCAN+rVV10's own states, and needn't suit a method whose value is between others.", "warnings": "The optimiser's points go through the program's interface for dynamics, which can warn of a trajectory's energy whenever the search jumps to an unrelated structure. A real change of electronic state at a given structure shows against its single point, and is then listed as a doubt."}, "known_errors": ["This sort of step missed our check against measurements. Against 4 measured apparent activation energies, of silanes with silica's OH and of water with Al–CH₃, with zero-point terms added, r²SCAN+rVV10 was off by 0.27 eV on average (31% of their mean size), and too low in 2. On the same structures the error was 0.26 eV (30%) in HSE06-D3(BJ), 0.28 eV (33%) in rev-vdW-DF2, 0.48 eV (56%) in RPBE. Of 5 differences over 0.3 eV between those cases, r²SCAN+rVV10 had the right sign in 3, and was off by 0.45 eV (55%) on average. One reference was measured in supercritical CO₂, and one is our slope through two measured rates. No barrier of a metal precursor, or on a nitride, was checked. As a rough test of energies, one molecule's ligand exchanges in r²SCAN+rVV10 released this share of a whole cycle's measured heat, which includes the film's condensation: 72% for Al₂O₃.", "In 97 random steps of this kind, searched with one potential, a second search with twice the tries found a path more than 0.1 eV lower, or one with no barrier, in 16, where barriers averaged 0.9 eV. Three slower ones hadn't ended, and neither search can find a mechanism that wasn't among its routes.", "On our structures, mostly of non-metals, VASP's single points repeated 133 of r²SCAN+rVV10's barriers to 0.008 eV on average (1% of their mean size), and 159 reaction energies to 0.012 eV (1%). A finer k-mesh moved such values by under 0.01 eV on average (under 1%), and by 0.17 eV at most.", "Energies are electronic ones, extrapolated to no smearing, with no zero-point, thermal or entropy terms and no spin–orbit coupling. They hold for this slab and coverage, and the slab's size wasn't varied for this case."], "doubts": ["Some of these results are doubtful; see the notes after them."], "reacting_bonds": {"site_and_mechanism": "at an OH bonded to one Ga, with that group's own hydrogen", "bonds_to_form": ["H163–I171", "Sn169–O157"], "bonds_to_break": ["O157–H163"], "bonds_free_to_break_or_stay": ["Sn169–I171"]}, "outcome": "Two saddles were found on the path. The path's largest rise is from intermediate 2 to the products apart.", "values": [{"quantity": "barrier", "definition": "The energy of saddle 2 less that of intermediate 2. It's the path's largest rise from a minimum to a later saddle. In RPBE, another of the path's saddles or minima gives a larger value, which is the one given.", "eV": {"r²SCAN+rVV10": 0.95, "HSE06-D3(BJ)": 1.0, "rev-vdW-DF2": 0.85, "RPBE": 0.93, "ωB97M-V": 0.93}, "agreement": "The slab's 4 methods with dispersion span 0.15 eV, or 16% of r²SCAN+rVV10's value.", "zero_point_term_to_add_eV": {"r²SCAN+rVV10": -0.14}}, {"quantity": "saddle's energy from the gas", "definition": "The energy of saddle 2 less that of the reactants apart. It's negative where the saddle lies below the gas's level.", "eV": {"r²SCAN+rVV10": -0.58, "HSE06-D3(BJ)": -0.74, "rev-vdW-DF2": -0.24, "RPBE": 1.47, "ωB97M-V": -0.62}, "agreement": "The slab's 4 methods with dispersion agree on the sign, and span 0.50 eV, or 86% of r²SCAN+rVV10's value. RPBE, without dispersion, has the opposite sign to r²SCAN+rVV10.", "zero_point_term_to_add_eV": {"r²SCAN+rVV10": -0.12}}, {"quantity": "reverse barrier, out of an earlier well", "definition": "The energy of saddle 1 less that of intermediate 2. It's the largest such rise on the way back from the path's end. In RPBE, another of the path's saddles or minima gives a larger value, which is the one given. Intermediate 2 comes before the step's own change is complete, and from the path's end back to it the largest rise is only 0.10 eV in r²SCAN+rVV10.", "eV": {"r²SCAN+rVV10": 0.91, "HSE06-D3(BJ)": 0.93, "rev-vdW-DF2": 0.74, "RPBE": 0.19, "ωB97M-V": 0.93}, "agreement": "The slab's 4 methods with dispersion span 0.19 eV, or 21% of r²SCAN+rVV10's value.", "zero_point_term_to_add_eV": {"r²SCAN+rVV10": -0.03}}, {"quantity": "largest rise", "definition": "Each method's own largest rise from one state to a later one, between the reactants and the products, among the states that it calculated. In r²SCAN+rVV10 it's from intermediate 2 to the products apart.", "eV": {"r²SCAN+rVV10": 1.37, "HSE06-D3(BJ)": 1.49, "rev-vdW-DF2": 1.17, "RPBE": 1.47, "ωB97M-V": 1.35}, "agreement": "The slab's 4 methods with dispersion span 0.32 eV, or 23% of r²SCAN+rVV10's value.", "zero_point_term_to_add_eV": {"r²SCAN+rVV10": -0.18}}, {"quantity": "adsorption energy", "definition": "The energy of the adsorbed complex less that of the reactants apart. It's negative where the gas binds, before it reacts. Only places near the reacting sites were searched.", "eV": {"r²SCAN+rVV10": -1.49, "HSE06-D3(BJ)": -1.67, "rev-vdW-DF2": -1.1, "RPBE": 0.54, "ωB97M-V": -1.48}, "agreement": "The slab's 4 methods with dispersion agree on the sign, and span 0.57 eV, or 38% of r²SCAN+rVV10's value. RPBE, without dispersion, has the opposite sign to r²SCAN+rVV10.", "zero_point_term_to_add_eV": {"r²SCAN+rVV10": 0.01}}, {"quantity": "reaction energy", "definition": "The energy of the products apart less that of the reactants apart. It's negative where the step releases energy. The surface after was relaxed from this path's end, and may not be in its lowest form.", "eV": {"r²SCAN+rVV10": -0.16, "HSE06-D3(BJ)": -0.25, "rev-vdW-DF2": 0.08, "RPBE": 1.07, "ωB97M-V": -0.2}, "agreement": "The slab's 4 methods with dispersion disagree on the sign, and span 0.33 eV, or 206% of r²SCAN+rVV10's value. RPBE, without dispersion, has the opposite sign to r²SCAN+rVV10.", "zero_point_term_to_add_eV": {"r²SCAN+rVV10": -0.16}}, {"quantity": "reaction energy to the lowest product found", "definition": "The same equation's energy, to the lowest product of a separate search over sites and conformers, which a learned potential proposed and DFT relaxed. No path to that product was calculated. This case's series take this value. Its route or site, before it relaxed: at an OH bonded to two Ga, with that group's own hydrogen, from a start that also touches an OH bonded to one Ga. In it O135 is bonded to Ga109, Ga127 and Sn169; O155 is bonded to H161, Ga127 and Sn169; Sn169 is bonded to O135, O153, O155, I173, I171 and I172. It's the lower of the two in r²SCAN+rVV10, but in RPBE the product of the plain reaction energy lies lower.", "eV": {"r²SCAN+rVV10": -0.59, "HSE06-D3(BJ)": -0.68, "rev-vdW-DF2": -0.21, "RPBE": 1.15, "ωB97M-V": -0.66}, "agreement": "The slab's 4 methods with dispersion agree on the sign, and span 0.47 eV, or 80% of r²SCAN+rVV10's value. RPBE, without dispersion, has the opposite sign to r²SCAN+rVV10."}, {"quantity": "reaction energy before anything leaves", "definition": "The energy of the path's end less that of the reactants apart.", "eV": {"r²SCAN+rVV10": -0.69, "HSE06-D3(BJ)": -0.86, "rev-vdW-DF2": -0.36, "RPBE": 1.28, "ωB97M-V": -0.67}, "agreement": "The slab's 4 methods with dispersion agree on the sign, and span 0.50 eV, or 72% of r²SCAN+rVV10's value. RPBE, without dispersion, has the opposite sign to r²SCAN+rVV10.", "zero_point_term_to_add_eV": {"r²SCAN+rVV10": -0.13}}, {"quantity": "desorption energy of what leaves", "definition": "The energy of the products apart less that of the path's end. It includes the surface's relaxation afterwards, and no barrier to it was searched for.", "eV": {"r²SCAN+rVV10": 0.52, "HSE06-D3(BJ)": 0.61, "rev-vdW-DF2": 0.44, "RPBE": -0.21, "ωB97M-V": 0.47}, "agreement": "The slab's 4 methods with dispersion agree on the sign, and span 0.17 eV, or 33% of r²SCAN+rVV10's value. RPBE, without dispersion, has the opposite sign to r²SCAN+rVV10.", "zero_point_term_to_add_eV": {"r²SCAN+rVV10": -0.03}}], "rate_constants": {"about": "log₁₀ of rates in s⁻¹ over one saddle at one site, by harmonic transition-state theory. Each takes its method's energies, and r²SCAN+rVV10's quantum vibrations of the atoms that the zero-point terms cover, with those under 50 cm⁻¹ raised to that. The spread is that of the methods with dispersion. It isn't the whole error, since tunnelling, other paths, anharmonic motion and the other atoms' entropy are left out. None is given where a barrier is too low for the theory, or from a molecule that the method binds by under 3kT. They haven't been checked against measurements, and aren't rates of growth or etching.", "tables": [{"of": "From the gas over saddle 2. It's for a free site and an ideal gas at 1 Torr, and holds while adsorbed molecules mostly desorb again. None is given where they would mostly fill the site. The products lie above this saddle, so the whole step can be far slower.", "rates": [{"celsius": 200, "log10_per_second": {"r²SCAN+rVV10": null, "HSE06-D3(BJ)": null, "rev-vdW-DF2": 2.7, "RPBE": -15.6, "ωB97M-V": null}}, {"celsius": 300, "log10_per_second": {"r²SCAN+rVV10": null, "HSE06-D3(BJ)": null, "rev-vdW-DF2": 2.1, "RPBE": -12.9, "ωB97M-V": null}}, {"celsius": 400, "log10_per_second": {"r²SCAN+rVV10": null, "HSE06-D3(BJ)": null, "rev-vdW-DF2": 1.8, "RPBE": -11.0, "ωB97M-V": null}}]}, {"of": "From intermediate 2 over saddle 2. In RPBE another saddle or minimum gives a larger rise, so there the step is probably slower. The products lie above this saddle, so the whole step can be far slower.", "rates": [{"celsius": 100, "log10_per_second": {"r²SCAN+rVV10": 1.8, "HSE06-D3(BJ)": 1.2, "rev-vdW-DF2": 3.2, "RPBE": null, "ωB97M-V": 2.1}, "spread_in_decades": 2.0}, {"celsius": 200, "log10_per_second": {"r²SCAN+rVV10": 4.2, "HSE06-D3(BJ)": 3.7, "rev-vdW-DF2": 5.3, "RPBE": null, "ωB97M-V": 4.4}, "spread_in_decades": 1.6}, {"celsius": 300, "log10_per_second": {"r²SCAN+rVV10": 5.8, "HSE06-D3(BJ)": 5.4, "rev-vdW-DF2": 6.7, "RPBE": null, "ωB97M-V": 6.0}, "spread_in_decades": 1.3}, {"celsius": 400, "log10_per_second": {"r²SCAN+rVV10": 6.9, "HSE06-D3(BJ)": 6.6, "rev-vdW-DF2": 7.7, "RPBE": null, "ωB97M-V": 7.0}, "spread_in_decades": 1.1}]}, {"of": "Backwards from intermediate 2 over saddle 1. In RPBE another saddle or minimum gives a larger rise, so there the step is probably slower.", "rates": [{"celsius": 100, "log10_per_second": {"r²SCAN+rVV10": 1.0, "HSE06-D3(BJ)": 0.8, "rev-vdW-DF2": 3.3, "RPBE": null, "ωB97M-V": 0.8}, "spread_in_decades": 2.5}, {"celsius": 200, "log10_per_second": {"r²SCAN+rVV10": 3.6, "HSE06-D3(BJ)": 3.4, "rev-vdW-DF2": 5.5, "RPBE": null, "ωB97M-V": 3.5}, "spread_in_decades": 2.1}, {"celsius": 300, "log10_per_second": {"r²SCAN+rVV10": 5.3, "HSE06-D3(BJ)": 5.2, "rev-vdW-DF2": 6.9, "RPBE": null, "ωB97M-V": 5.2}, "spread_in_decades": 1.7}, {"celsius": 400, "log10_per_second": {"r²SCAN+rVV10": 6.5, "HSE06-D3(BJ)": 6.4, "rev-vdW-DF2": 7.8, "RPBE": null, "ωB97M-V": 6.4}, "spread_in_decades": 1.4}]}]}, "notes": ["Where two minima follow each other on the path, the saddle between them wasn't located. They can differ in conformation or in bonding."], "states": {"about": "All of these are r²SCAN+rVV10's, unless a key names another method. An atom's number is its place in the cell, and a bonded neighbour is any atom within about 1.3 times the sum of the covalent radii, which at a saddle can be a mere contact. Energies count from the surface before the step, with any arriving gas far away. An imaginary wavenumber is from DFT's curvature along a direction that the optimiser's model gave, so its size is a lower limit. Stiff vibrations are the harmonic ones above 1300 cm⁻¹, of the atoms around the reacting bonds alone. A slab's gap and edges are those of the whole thin slab at its k-points, surface states and underside included, so they aren't the material's own. Where a molecule has no bound empty level, its LUMO is a state of its box. The dipole is the whole cell's, and is positive where its positive end is on top.", "in_order": [{"state": "the surface before the step", "is": "a minimum", "lengths_Å": {"O157–H163": 0.97}, "stiff_vibrations_per_cm": [3590], "bonded_neighbours_Å": {"O157": "H163 0.97, Ga141 1.81", "H163": "O157 0.97"}, "bader_charges_e": {"O157": -1.27, "H163": 0.62}, "gap_eV": {"r²SCAN+rVV10": 3.46, "HSE06-D3(BJ)": 4.69}, "band_edges_from_the_vacuum_eV": {"r²SCAN+rVV10": {"highest_filled": -6.92, "lowest_empty": -3.46}, "HSE06-D3(BJ)": {"highest_filled": -7.78, "lowest_empty": -3.09}}, "dipole_e_Å": -0.04}, {"state": "the arriving gas", "is": "a molecule of SnI₄", "lengths_Å": {"Sn169–I171": 2.68}, "bonded_neighbours_Å": {"Sn169": "I172 2.68, I171 2.68, I173 2.68, I170 2.68", "I171": "Sn169 2.68"}, "bader_charges_e": {"Sn169": 1.3, "I171": -0.33}, "homo_lumo_gap_eV": {"r²SCAN+rVV10": 2.84, "HSE06-D3(BJ)": 3.5}}, {"state": "the adsorbed complex", "is": "a minimum off the path, the lowest that was found with the gas whole, which may lie at another site", "energy_eV": -1.49, "lengths_Å": {"Sn169–I171": 2.73, "Sn169–O159": 2.12, "Sn169–O157": 2.21}, "stiff_vibrations_per_cm": [3603], "bonded_neighbours_Å": {"O157": "H163 0.97, Ga141 1.83, Sn169 2.21", "O159": "H166 1.02, Ga143 1.84, Sn169 2.12", "Sn169": "O159 2.12, O157 2.21, I171 2.73, I172 2.77, I170 2.88, I173 3.02", "I171": "Sn169 2.73"}, "bader_charges_e": {"O157": -1.29, "O159": -1.31, "Sn169": 1.73, "I171": -0.36, "sum over the atoms from the gas": -0.02}, "gap_eV": {"r²SCAN+rVV10": 2.08, "HSE06-D3(BJ)": 2.75}, "dipole_e_Å": -0.87, "other_bonds_since_the_reactants": "O159–Sn169 formed"}, {"state": "the path's start", "is": "a minimum", "energy_eV": -0.8, "lengths_Å": {"H163–I171": 3.33, "Sn169–O157": 2.2, "O157–H163": 1.03, "Sn169–I171": 2.79}}, {"state": "saddle 1", "is": "a saddle", "energy_eV": -0.62, "lengths_Å": {"H163–I171": 2.89, "Sn169–O157": 2.22, "O157–H163": 0.98, "Sn169–I171": 2.81}, "angles_deg": {"O157–H163–I171": 96, "Sn169–I171–H163": 52, "H163–O157–Sn169": 94, "I171–Sn169–O157": 76}, "imaginary_wavenumber_per_cm": 235, "stiff_vibrations_per_cm": [3547], "bonded_neighbours_Å": {"O157": "H163 0.98, Ga141 1.85, Sn169 2.22", "H163": "O157 0.98", "Sn169": "O157 2.22, I170 2.73, I172 2.74, I173 2.80, I171 2.81", "I171": "Sn169 2.81"}, "bader_charges_e": {"O157": -1.27, "H163": 0.62, "Sn169": 1.52, "I171": -0.39}, "gap_eV": {"r²SCAN+rVV10": 1.86, "HSE06-D3(BJ)": 2.52}, "dipole_e_Å": -0.68}, {"state": "intermediate 1", "is": "a minimum", "energy_eV": -1.39, "lengths_Å": {"H163–I171": 2.73, "Sn169–O157": 2.2, "O157–H163": 0.97, "Sn169–I171": 2.87}, "other_bonds_since_the_reactants": "O159–Sn169 formed"}, {"state": "intermediate 2", "is": "a minimum", "energy_eV": -1.53, "lengths_Å": {"H163–I171": 3.15, "Sn169–O157": 2.11, "O157–H163": 1.0, "Sn169–I171": 4.79}, "stiff_vibrations_per_cm": [3172], "bonded_neighbours_Å": {"O157": "H163 1.00, Ga141 1.88, Sn169 2.11", "H163": "O157 1.00", "Sn169": "O159 2.10, O157 2.11, I172 2.67, I173 2.76, I170 2.77", "I171": "Ga128 2.78"}, "bader_charges_e": {"O157": -1.28, "H163": 0.64, "Sn169": 1.76, "I171": -0.58}, "gap_eV": {"r²SCAN+rVV10": 1.9, "HSE06-D3(BJ)": 2.56}, "dipole_e_Å": -0.41, "other_bonds_since_the_reactants": "Ga128–I171 and O159–Sn169 formed"}, {"state": "saddle 2", "is": "a saddle", "energy_eV": -0.58, "lengths_Å": {"H163–I171": 1.64, "Sn169–O157": 1.99, "O157–H163": 2.11, "Sn169–I171": 4.52}, "angles_deg": {"O157–H163–I171": 171, "Sn169–I171–H163": 21, "H163–O157–Sn169": 96, "I171–Sn169–O157": 55}, "imaginary_wavenumber_per_cm": 21, "stiff_vibrations_per_cm": [2064], "bonded_neighbours_Å": {"O157": "Ga141 1.81, Sn169 1.99", "H163": "I171 1.64", "Sn169": "O157 1.99, O159 2.14, I172 2.69, I173 2.79, I170 2.81", "I171": "H163 1.64"}, "bader_charges_e": {"O157": -1.26, "H163": 0.01, "Sn169": 1.8, "I171": 0.02}, "gap_eV": {"r²SCAN+rVV10": 2.62, "HSE06-D3(BJ)": 3.32}, "dipole_e_Å": -0.46, "other_bonds_since_the_reactants": "O159–Sn169 formed"}, {"state": "the path's end", "is": "a minimum", "energy_eV": -0.69, "lengths_Å": {"H163–I171": 1.65, "Sn169–O157": 1.96, "O157–H163": 3.6, "Sn169–I171": 4.99}, "stiff_vibrations_per_cm": [1948], "bonded_neighbours_Å": {"O157": "Ga141 1.80, Sn169 1.96", "H163": "I171 1.65", "Sn169": "O157 1.96, O159 2.14, I172 2.72, I173 2.78, I170 2.80", "I171": "H163 1.65"}, "bader_charges_e": {"O157": -1.27, "H163": 0.0, "Sn169": 1.82, "I171": -0.01}, "gap_eV": {"r²SCAN+rVV10": 2.61, "HSE06-D3(BJ)": 3.3}, "dipole_e_Å": -0.39, "other_bonds_since_the_reactants": "O159–Sn169 formed"}, {"state": "the surface after the step", "is": "a minimum", "lengths_Å": {"Sn169–O157": 1.97}, "bonded_neighbours_Å": {"O157": "Ga141 1.80, Sn169 1.97", "Sn169": "O157 1.97, O159 2.16, I172 2.69, I173 2.78, I170 2.80"}, "bader_charges_e": {"O157": -1.28, "Sn169": 1.81}, "gap_eV": {"r²SCAN+rVV10": 2.59, "HSE06-D3(BJ)": 3.29}, "band_edges_from_the_vacuum_eV": {"r²SCAN+rVV10": {"highest_filled": -6.79, "lowest_empty": -4.2}, "HSE06-D3(BJ)": {"highest_filled": -7.22, "lowest_empty": -3.94}}, "dipole_e_Å": -0.5, "other_bonds_since_the_reactants": "O159–Sn169 formed"}, {"state": "the leaving gas", "is": "a molecule of HI", "lengths_Å": {"H163–I171": 1.61}, "stiff_vibrations_per_cm": [2318], "bonded_neighbours_Å": {"H163": "I171 1.61", "I171": "H163 1.61"}, "bader_charges_e": {"H163": -0.06, "I171": 0.06}, "homo_lumo_gap_eV": {"r²SCAN+rVV10": 5.62, "HSE06-D3(BJ)": 6.2}}]}, "structures": {"about": "Positions in Å of the reacting groups and the atoms that hold them, with the vacuum along +z. The slab is periodic in its plane, so two bonded atoms may be printed a cell apart. The minima and saddles are r²SCAN+rVV10's.", "the path's start": "Ga141 1.31 12.97 15.81; O157 1.17 12.19 17.46; O159 -1.24 11.43 17.42; H163 0.19 11.90 17.51; Sn169 1.55 12.48 19.61; I170 3.66 14.19 19.32; I171 1.94 9.73 19.33; I172 1.52 12.33 22.35; I173 -0.62 14.22 19.47", "saddle 1": "Ga141 1.32 12.95 15.75; O157 1.27 12.00 17.34; O159 -1.34 11.29 17.49; H163 0.55 11.34 17.24; Sn169 0.89 12.30 19.51; I170 3.21 13.72 19.75; I171 1.50 9.56 19.31; I172 -0.06 12.01 22.06; I173 -0.88 14.40 18.97", "saddle 2": "Ga141 1.30 12.84 15.77; O157 0.99 11.84 17.25; O159 -1.65 11.75 17.39; H163 1.11 9.94 18.15; Sn169 -0.16 12.66 18.64; I170 2.15 13.80 19.76; I171 1.40 8.42 18.69; I172 -1.05 11.21 20.73; I173 -1.53 15.09 18.61", "the path's end": "Ga141 1.31 12.87 15.74; O157 1.06 11.83 17.19; O159 -1.61 11.69 17.41; H163 0.57 8.97 19.33; Sn169 -0.07 12.54 18.63; I170 2.19 13.72 19.80; I171 1.40 7.77 18.57; I172 -0.73 10.78 20.60; I173 -1.55 14.89 18.77"}, "notes_on_the_results": {"doubts": ["The path's start lies 0.69 eV above the adsorbed complex. No path up to it was converged, so a higher saddle may lie there. Or a much easier way may start from that complex."]}, "run_times": ["search for the step's paths with the learned potential PET-MAD and D3(BJ) (173 atoms): 5,156 s on 16 vCPUs (Intel Xeon).", "first guesses at the step's saddles with the learned potential PET-MAD and D3(BJ) (173 atoms): 586 s on 16 vCPUs (AMD EPYC).", "searches for saddles and their ends with a learned potential, and not DFT, 3 runs (173 atoms): 42 to 440 s each on one shared H100.", "turning groups about their bonds, with no energies: 6 s on 4 vCPUs (AMD EPYC).", "relaxations with a learned potential, and not DFT, 2 runs (171 to 173 atoms): 26 to 44 s each on one shared H100.", "checks of the proposed structures with the learned potential PET-MAD and D3(BJ), 2 runs (173 atoms): 51 to 598 s each on 8 vCPUs (AMD EPYC).", "r²SCAN+rVV10 relaxation in our DFT code, with the learned potential PET-MAD choosing the steps, 10 runs (168 to 173 atoms): 45 to 439 s each on 16 vCPUs (AMD EPYC, Intel Xeon).", "r²SCAN+rVV10 single point in our DFT code, with a search for lower electronic states, 16 runs (168 to 173 atoms): 86 to 360 s each on 16 vCPUs (AMD EPYC, Intel Xeon).", "r²SCAN+rVV10 relaxation of a molecule in our DFT code, with the learned potential PET-MAD choosing the steps, 2 runs (2 to 5 atoms): 14 to 18 s each on 8 vCPUs (AMD EPYC).", "r²SCAN+rVV10 single point of a molecule in our DFT code, with a search for lower electronic states, 2 runs (2 to 5 atoms): 19 to 61 s each on 8 vCPUs (AMD EPYC, Intel Xeon).", "r²SCAN+rVV10 search for saddles and their ends in our DFT code, with the learned potential PET-MAD choosing the steps (173 atoms): 6,781 s on 16 vCPUs (Intel Xeon).", "search for the lowest product with the learned potential PET-MAD and D3(BJ) (173 atoms): 1,005 s on 16 vCPUs (AMD EPYC).", "rev-vdW-DF2 single point in our DFT code, with a search for lower electronic states, 2 runs (168 to 171 atoms): 69 to 90 s each on 16 vCPUs (AMD EPYC).", "RPBE single point in our DFT code, with a search for lower electronic states, 2 runs (168 to 171 atoms): 55 to 104 s each on 16 vCPUs (AMD EPYC, Intel Xeon).", "HSE06-D3(BJ) single point in our DFT code, with a search for lower electronic states (171 atoms): 28 s on one H100.", "ωB97M-V single point in our DFT code, with a search for lower electronic states (171 atoms): 56 s on one H100.", "rev-vdW-DF2 single point of a molecule in our DFT code, with a search for lower electronic states, 2 runs (2 to 5 atoms): 40 to 84 s each on 8 vCPUs (Intel Xeon).", "RPBE single point of a molecule in our DFT code, with a search for lower electronic states, 2 runs (2 to 5 atoms): 9 to 37 s each on 8 vCPUs (AMD EPYC, Intel Xeon).", "HSE06-D3(BJ) single point of a molecule in our DFT code, with a search for lower electronic states (5 atoms): 16 s on one H100.", "ωB97M-V single point of a molecule in our DFT code, with a search for lower electronic states (5 atoms): 11 s on one H100.", "HSE06-D3(BJ) single point of a molecule in our DFT code, with a search for lower electronic states (2 atoms): 14 s on 8 vCPUs (AMD EPYC 9755).", "ωB97M-V single point of a molecule in our DFT code, with a search for lower electronic states (2 atoms): 51 s on 8 vCPUs (AMD EPYC).", "HSE06-D3(BJ) single point in our DFT code, with a search for lower electronic states (168 atoms): 19 s on one H200.", "ωB97M-V single point in our DFT code, with a search for lower electronic states (168 atoms): 32 s on one H200.", "rev-vdW-DF2 single points on 6 structures in our DFT code, with a search for lower electronic states (173 atoms): 1,438 s on 16 vCPUs (Intel Xeon).", "RPBE single points on 6 structures in our DFT code, with a search for lower electronic states (173 atoms): 264 s on 16 vCPUs (AMD EPYC).", "HSE06-D3(BJ) single points on 6 structures in our DFT code, with a search for lower electronic states (173 atoms): 205 s on one H100.", "ωB97M-V single points on 6 structures in our DFT code, with a search for lower electronic states (173 atoms): 242 s on one H100.", "r²SCAN+rVV10 force constants by finite differences in our DFT code, 7 runs (168 to 173 atoms): 429 to 733 s each on 16 vCPUs (AMD EPYC, Intel Xeon).", "r²SCAN+rVV10 force constants by finite differences in our DFT code, 2 runs (2 to 5 atoms): 38 to 98 s each on 8 vCPUs (AMD EPYC, AMD EPYC 9755)."]}